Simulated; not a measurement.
{"material": "amorphous Si₇₉B₂₁ oxynitride with 20% N", "nominal_atomic_percent": {"B": 7.71, "N": 12.65, "O": 50.62, "Si": 29.02}, "how_its_cells_were_made": "The learned potential PET-MAD-S 1.6 cooled 6 melts of about 98 atoms (starting temperature 4100 to 4500 K) at 110 to 120 K/ps, with its pressure corrected to DFT's, to 45% of their starting temperature, and then to 300 K in a few ps. VASP, in r²SCAN+rVV10 without spin, then relaxed each glass's atoms and volume at 0 K. Springs kept the hot anions from pairing. So fast a quench leaves more disorder than a real glass has, and the composition may really crystallise or unmix.", "cell": "Number 4 of 6. One cell's values scatter about the glass's.", "atoms_in_the_cell": {"B": 7, "N": 13, "O": 49, "Si": 29}, "structure": {"method": "A learned potential's quench, last relaxed in r²SCAN+rVV10 by our DFT code.", "cubic_cell_side_angstrom": 11.294, "positions_angstrom": {"B": [[4.92, 4.57, 2.58], [1.97, 1.35, 7.45], [10.39, 4.97, 10.97], [7.56, 1.21, 11.1], [6.23, 3.09, 7.89], [3.47, 0.32, 5.5], [8.98, 1.4, 2.03]], "N": [[2.99, 0.22, 4.15], [2.04, 7.46, 9.59], [4.01, 8.62, 2.65], [4.39, 7.47, 0.13], [2.24, 6.54, 3.48], [2.44, 4.5, 5.68], [5.78, 8.57, 6.91], [1.72, 7.82, 1.01], [3.74, 0.83, 1.27], [3.05, 5.27, 10.24], [6.18, 0.86, 11.13], [5.93, 10.79, 2.49], [4.1, 6.95, 5.03]], "O": [[1.33, 5.2, 8.07], [11.1, 6.53, 2.29], [6.76, 6.28, 11.09], [1.56, 2.63, 7.63], [8.82, 3.15, 5.55], [9.14, 5.23, 10.44], [0.57, 9.76, 10.07], [10.07, 0.73, 2.39], [11.11, 4.08, 6.35], [1.35, 1.58, 2.49], [10.56, 0.71, 9.55], [10.83, 2.38, 4.14], [3.85, 0.98, 9.83], [4.48, 10.76, 5.88], [2.86, 1.06, 6.45], [4.11, 4.57, 3.62], [10.43, 4.39, 0.95], [1.5, 0.31, 8.24], [6.46, 8.31, 1.55], [8.3, 1.1, 0.95], [8.47, 2.55, 2.85], [4.5, 4.55, 1.26], [1.49, 0.77, 10.88], [0.21, 5.42, 10.37], [5.65, 2.67, 9.05], [6.06, 0.14, 8.46], [6.68, 6.24, 5.77], [2.74, 2.95, 0.04], [6.73, 2.17, 6.98], [6.37, 8.59, 9.96], [2.09, 8.95, 4.7], [8.83, 5.19, 7.09], [7.02, 10.94, 6.0], [5.98, 8.82, 4.48], [6.36, 4.41, 7.65], [1.8, 10.39, 2.37], [4.67, 7.03, 8.75], [2.95, 9.59, 11.2], [5.96, 2.1, 2.14], [9.68, 4.71, 3.55], [8.17, 1.69, 9.98], [1.87, 5.03, 1.37], [8.65, 0.48, 7.75], [8.58, 6.05, 1.6], [6.31, 4.5, 2.86], [9.61, 2.87, 8.16], [0.31, 11.11, 4.34], [7.24, 6.83, 8.26], [7.51, 3.81, 0.65]], "Si": [[0.06, 1.1, 3.34], [5.43, 1.14, 9.61], [5.59, 7.42, 5.59], [1.63, 8.69, 10.71], [7.29, 5.64, 7.18], [7.11, 0.62, 7.29], [6.99, 3.28, 2.08], [9.32, 1.44, 8.87], [9.63, 3.81, 6.85], [1.4, 4.11, 6.85], [5.81, 9.91, 5.86], [0.73, 0.05, 9.65], [9.98, 5.43, 2.14], [1.41, 6.46, 2.01], [9.49, 3.23, 4.12], [1.54, 5.78, 9.52], [2.96, 1.38, 11.13], [6.03, 7.88, 8.51], [5.47, 0.67, 1.46], [3.07, 4.46, 0.43], [3.65, 6.85, 10.0], [2.65, 0.55, 2.51], [3.12, 7.88, 3.96], [6.06, 7.72, 0.08], [3.11, 5.45, 4.58], [7.95, 5.35, 0.27], [3.33, 8.46, 1.08], [1.72, 10.34, 4.01], [5.64, 9.22, 2.69]]}}, "density": {"method": "The volume that VASP's r²SCAN+rVV10 gave after the learned potential's quench.", "known_error": "It was 4% from the measured density (root mean square) in 45 oxide glasses and dense films.", "caution": "Some of these results are doubtful; see the notes after them.", "g_per_cm3": 2.14, "notes_on_the_results": {"caution": ["In this cell, 9% of the volume lies over 2.2 Å from any atom, where another cell of this glass has 2%. Such holes can put the density, the conductivity and the dielectric constants far under a dense film's."]}}, "thermal_conductivity": {"method": "Calculated by the harmonic theory of Allen and Feldman, in r²SCAN+rVV10 without spin, by our plane-wave PAW DFT code. That relaxed the cell's atoms again at its volume, to 0.003 eV/Å, and found its force constants by perturbation theory, at 500 eV and Γ. They were interpolated to 4×4×4 wavevectors, with the long-ranged forces of the Born charges. A mode's diffusivity sums its couplings to the others by the heat flux, and we gave that sum's delta function a Gaussian's standard deviation of 1.7 meV, which is four spacings of the lower half of the modes. The modes have Bose–Einstein statistics, and the structure is frozen at every temperature. Anharmonicity, the long free paths of sound waves, any electrons' heat and a film's interfaces are left out.", "known_error": "It usually reads low, and it failed its check on films. For about 55 bulk oxide glasses at room temperature, it gave a median 0.8 of the measured value, and 0.65 to 1.1 for eight in ten. About a quarter of those were measured as diffusivities, which we multiplied by our own heat capacities. For 19 oxide and nitride films the median was 0.8 too, but that range was 0.5 to 1.6, and it predicted the changes between one laboratory's films no better than assuming none. In–Zn and In–Ga–Zn oxides read 0.45 to 0.75, and no oxide of Hf or Zr could be checked. Other temperatures are nearly unchecked, and the cold values can be much lower still, as Si₃N₄'s was at 100 K.", "at_300_k_w_per_m_k": 0.789, "along_x_y_and_z_at_300_k_w_per_m_k": [0.842, 0.785, 0.741], "by_temperature_w_per_m_k": {"100 K": 0.367, "150 K": 0.526, "200 K": 0.641, "250 K": 0.725, "300 K": 0.789, "400 K": 0.878, "500 K": 0.934, "600 K": 0.972}}, "dielectric_response": {"method": "Perturbation theory in r²SCAN+rVV10 by our DFT code, on a shifted 2×2×2 mesh, with the ions' part from the harmonic modes at Γ. One soft mode can dominate that part in a cell.", "known_error": "These weren't themselves checked against measurements. In 356 oxide cells both constants were a median 2% above those of a method in VASP, whose static constant erred by about 25% against measured oxides. That one was 1.6 to 1.8 times too high for five of nine films with much La or Zr, and only 0.4 to 0.6 of the four highest measured constants, those of Nb₂O₅, SrTa₂O₆, LaLuO₃ and a bismuth borate.", "electronic_dielectric_constant": 2.33, "static_dielectric_constant": 4.11, "mean_born_charges_e": {"B": 2.3, "N": -1.96, "O": -1.65, "Si": 3.11}}, "run_times": ["r²SCAN+rVV10 relaxation, perturbation theory with a field and Allen–Feldman sums in our DFT code (98 atoms): 397 s on 16 vCPUs (AMD EPYC)."]}